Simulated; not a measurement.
{"formula": "Cs3RbTl2Br6", "space_group": "C2/m", "property": "effective masses", "method": {"name": "r²SCAN+rVV10 without spin–orbit coupling or phonons, as the bare bands' conductivity masses, averaged over each edge's carriers at 300 K", "program": "The DFT code and BoltzTraP2 26.3.1"}, "notes": ["A carrier's mass is the harmonic mean over directions.", "The distance to the next band is the least at one k-point, among the states within 0.1 eV of the edge.", "Spin–orbit coupling on its heavy atoms can change the masses markedly.", "Coordinates of k are in the reciprocal axes of the conventional cell.", "The remaining notes are on the crystal's structure and ground state.", "Without spin–orbit coupling, the gap in r²SCAN+rVV10 of a halide of Tl or Pb is typically about 10% too narrow.", "With spin–orbit coupling a gap in r²SCAN+rVV10 is usually too narrow, so it needn't be nearer the real one than the gap without."], "caution": "Some of these results are doubtful; see the notes after them.", "values": {"electron_mass_mₑ": 0.64, "electron_masses_by_direction_mₑ": {"at 6° from a": 0.55, "along b": 0.56, "at 6° from the normal to the ab plane": 0.89}, "electron_density_of_states_mass_mₑ": 0.63, "effective_density_of_conduction_states_at_300_K_per_cm3": 1.2e+19, "conduction_bottom_at": "zone-boundary point k = (0, 0, 0.5)", "distance_to_the_next_conduction_band_eV": 0.98, "hole_mass_mₑ": 4.3, "hole_masses_by_direction_mₑ": {"at 12° from [10−1]": 2.6, "along b": 5.2, "at 12° from [101]": 8.9}, "hole_density_of_states_mass_mₑ": 6.4, "effective_density_of_valence_states_at_300_K_per_cm3": 4e+20, "valence_top_at": "near k = (0.16, 0.04, −0.22)", "distance_to_the_next_valence_band_eV": 0.01}, "structure": {"cell": {"a": 8.493, "b": 14.714, "c": 8.515, "beta": 109.43}, "sites": [["Cs", "2a", 0, 0, 0], ["Cs", "4g", 0, 0.3339, 0], ["Rb", "2d", 0, 0.5, 0.5], ["Tl", "4h", 0, 0.1669, 0.5], ["Br", "4i", 0.238, 0, 0.7278], ["Br", "8j", 0.2452, 0.3311, 0.7286]], "relaxed_in": "r²SCAN+rVV10", "starting_structure": "a calculated one from the Alexandria database"}, "ground_state": {"method": "r²SCAN+rVV10", "program": "dft", "energy_above_hull_meV_per_atom": 40, "magnetic_order": "none"}, "notes_on_the_results": {"on_the_method": {"known_error": "We have no test on bands as narrow as its holes', whose masses depend strongly on the functional, and whose real carriers often hop as small polarons."}}, "run_times": {"this_property": ["r²SCAN+rVV10 single point with band energies, 5 runs (12 atoms, 3×3×3 k-mesh): from 15 s (bands at 39 k-points) to 42 s (bands at 320 k-points) on 16 vCPUs, summing to 2.0 min.", "r²SCAN+rVV10 single point with band energies (12 atoms, 3×3×3 k-mesh, bands at 1 k-point): 20 s on 4 vCPUs (Intel Xeon).", "BoltzTraP2, band interpolation and Boltzmann transport (12 atoms, 3 bands, 403 irreducible k-points): 6 s on 4 vCPUs (AMD EPYC).", "Together these used 35 vCPU-minutes."]}}